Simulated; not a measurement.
{"material": "amorphous LuTaO₄ on Ge", "family": "amorphous insulators on silicon, germanium and other cubic channels", "design": {"channel": "Ge", "host": "Lu", "guest": "Ta", "share": 0.5, "nitrogen": 0}, "what": "one cell of amorphous LuTaO₄", "formula": "Lu16Ta16O64", "method": "Quenched from the melt with the learned potential PET-MAD, which also gave the vibrations, and relaxed with its cell in r²SCAN (our DFT code). The gap with vibrations is from one snapshot, so its difference from the gap at rest is noisy. A gap is at Γ. It passes over one filled level for every 20 anions, and up to as many empty ones that are spread over fewer than ten atoms. The optical permittivity is from r²SCAN in VASP.", "check_against_measurements": {"summary": "This method failed its check, against internal photoemission from one group on 12 channels and photoemission from seven groups on silicon. Between channels, a change in the insulator's conduction edge over the channel's valence edge was 0.68 eV off (root mean square), where 0.5 was allowed and predicting no change gives 0.70. A change of insulator was 0.69 eV off for electrons, against 0.64, and 0.87 for holes, against 0.92. Without silica, both were about twice as far off as predicting no change. Against internal photoemission, the conduction edges of insulators other than silica lay 0.5 eV too low on silicon, on average, and 0.5 eV too high on germanium. Barriers for holes were 0.7 eV too high on average, and Al₂O₃'s and HfO₂'s on silicon 0.9 to 2.3 eV too high. Nine of the alloy channels weren't compared, SiGe among them. The channel's gap, which the barrier for electrons subtracts, is unchecked, as are the density, the permittivity and the bonds.", "properties": {}}, "caveats": ["By our own rule, a cell is partly crystallised if its cations' strongest Bragg peak is over half a perfect crystal's. Glassy ones have 0.15 to 0.4 of it, and some lie between.", "The hybrid's gaps of these glasses can miss those of real films by about 2 eV either way. Silica's is 9.9 eV against a measured 8.9 (Afanas'ev and Stesmans, 2000)."], "quench_ps": 14.1, "partly_crystallised": false, "density_g_cm3": 8.421, "optical_permittivity_zz": 3.979, "gap_ev": {"r2scan": 4.156, "hse06": 5.315, "dielectric_dependent_pbe0": 6.096, "dielectric_dependent_pbe0_with_vibrations": 5.959}, "cations": {"Lu": {"anions_around": 7.188, "median_bond_angstrom": 2.295}, "Ta": {"anions_around": 5.562, "median_bond_angstrom": 1.958}}, "largest_force_left_ev_angstrom": 0.029, "structure_from_learned_potential": {"lattice_angstrom": [[11.033, 0.0, 0.0], [0.0, 11.033, 0.0], [0.0, 0.0, 11.033]], "sites_fractional": [["O", 0.2489, 0.5475, 0.7874], ["Lu", 0.6766, 0.8596, 0.4502], ["O", 0.8006, 0.8899, 0.2857], ["O", 0.4263, 0.5468, 0.3734], ["Ta", 0.5359, 0.9755, 0.7409], ["O", 0.7289, 0.1328, 0.1838], ["O", 0.3983, 0.6621, 0.6214], ["Ta", 0.3486, 0.1403, 0.9624], ["O", 0.4899, 0.1472, 0.0502], ["O", 0.7245, 0.5709, 0.0129], ["O", 0.0361, 0.2922, 0.2144], ["O", 0.2044, 0.1983, 0.0614], ["O", 0.2164, 0.2177, 0.578], ["O", 0.2018, 0.4439, 0.3235], ["Lu", 0.3265, 0.5555, 0.1966], ["Lu", 0.5026, 0.404, 0.4678], ["O", 0.8963, 0.2746, 0.0182], ["O", 0.6135, 0.3075, 0.8852], ["Ta", 0.2299, 0.6594, 0.657], ["O", 0.0391, 0.8584, 0.2347], ["O", 0.3981, 0.0463, 0.8301], ["O", 0.1582, 0.0022, 0.4937], ["Ta", 0.4175, 0.8864, 0.2315], ["Ta", 0.9738, 0.4011, 0.1003], ["Lu", 0.1086, 0.9534, 0.6779], ["O", 0.8807, 0.1337, 0.8407], ["O", 0.87, 0.4916, 0.1939], ["O", 0.4768, 0.0356, 0.29], ["O", 0.7754, 0.6815, 0.7637], ["O", 0.7437, 0.0577, 0.4513], ["O", 0.4977, 0.8158, 0.8031], ["O", 0.0245, 0.3434, 0.4532], ["Ta", 0.0798, 0.1759, 0.4804], ["Lu", 0.4845, 0.4335, 0.9835], ["O", 0.64, 0.352, 0.1114], ["Ta", 0.1303, 0.9241, 0.1017], ["O", 0.2343, 0.8015, 0.7582], ["O", 0.5879, 0.6912, 0.5125], ["Ta", 0.5937, 0.3594, 0.7226], ["Ta", 0.2109, 0.2964, 0.2105], ["O", 0.1396, 0.0799, 0.8205], ["O", 0.2187, 0.1859, 0.3363], ["O", 0.3539, 0.2991, 0.8898], ["O", 0.8212, 0.7495, 0.5105], ["Ta", 0.8224, 0.0551, 0.3049], ["O", 0.5336, 0.7962, 0.3262], ["O", 0.666, 0.9102, 0.6401], ["O", 0.9772, 0.1024, 0.3448], ["Ta", 0.6746, 0.5077, 0.1884], ["Lu", 0.1466, 0.5905, 0.942], ["Ta", 0.0299, 0.1686, 0.9118], ["O", 0.9783, 0.121, 0.6023], ["O", 0.6463, 0.4819, 0.6044], ["Ta", 0.8481, 0.6416, 0.9223], ["O", 0.4614, 0.2425, 0.3965], ["Lu", 0.1625, 0.8249, 0.3869], ["Ta", 0.4204, 0.7056, 0.441], ["O", 0.4703, 0.0452, 0.6032], ["Lu", 0.7961, 0.073, 0.6706], ["O", 0.085, 0.7651, 0.5855], ["Lu", 0.8986, 0.7239, 0.2277], ["Lu", 0.7207, 0.1823, 0.977], ["O", 0.4413, 0.3423, 0.6498], ["O", 0.0329, 0.6379, 0.3434], ["Ta", 0.0873, 0.5062, 0.4467], ["Lu", 0.5822, 0.6656, 0.7097], ["O", 0.3342, 0.6103, 0.0057], ["Lu", 0.3576, 0.0858, 0.4571], ["Lu", 0.7597, 0.5633, 0.4663], ["Lu", 0.2427, 0.3468, 0.728], ["O", 0.6942, 0.2422, 0.6562], ["O", 0.6589, 0.426, 0.3463], ["O", 0.8887, 0.7573, 0.0317], ["O", 0.3734, 0.3527, 0.1633], ["Lu", 0.3485, 0.8037, 0.9338], ["O", 0.2472, 0.9491, 0.2367], ["O", 0.353, 0.8694, 0.454], ["Ta", 0.9241, 0.7267, 0.652], ["O", 0.6549, 0.0578, 0.8312], ["O", 0.1447, 0.4607, 0.0947], ["O", 0.2724, 0.979, 0.0084], ["O", 0.2367, 0.6564, 0.4712], ["Lu", 0.5431, 0.2157, 0.2274], ["O", 0.0921, 0.3169, 0.8552], ["O", 0.0032, 0.6657, 0.7997], ["O", 0.5209, 0.5572, 0.1469], ["O", 0.1715, 0.4877, 0.5963], ["O", 0.4678, 0.8556, 0.079], ["O", 0.9392, 0.5591, 0.5529], ["O", 0.1516, 0.7777, 0.0165], ["O", 0.5418, 0.5144, 0.8172], ["O", 0.9592, 0.5157, 0.9612], ["O", 0.7319, 0.6452, 0.2893], ["O", 0.3183, 0.7334, 0.2712], ["O", 0.019, 0.0382, 0.0425], ["O", 0.9219, 0.8939, 0.6946]]}, "structure_after_r2scan": {"lattice_angstrom": [[11.186, -0.064, -0.042], [-0.064, 10.5, -0.107], [-0.042, -0.107, 11.282]], "sites_fractional": [["O", 0.2566, 0.56, 0.7859], ["Lu", 0.6869, 0.8238, 0.4335], ["O", 0.8075, 0.8777, 0.2774], ["O", 0.4071, 0.544, 0.3684], ["Ta", 0.5372, 0.9759, 0.74], ["O", 0.7259, 0.1379, 0.1922], ["O", 0.3998, 0.6829, 0.6097], ["Ta", 0.359, 0.1455, 0.9668], ["O", 0.5024, 0.1536, 0.0488], ["O", 0.7444, 0.5979, 0.0558], ["O", 0.0331, 0.2677, 0.2071], ["O", 0.2122, 0.1924, 0.062], ["O", 0.2158, 0.2102, 0.575], ["O", 0.1927, 0.4427, 0.3253], ["Lu", 0.3231, 0.5467, 0.1909], ["Lu", 0.505, 0.4268, 0.4762], ["O", 0.8925, 0.2954, 0.0121], ["O", 0.6198, 0.3133, 0.8792], ["Ta", 0.2382, 0.6688, 0.657], ["O", 0.0412, 0.8475, 0.2053], ["O", 0.4127, 0.0621, 0.8317], ["O", 0.1395, 0.9857, 0.493], ["Ta", 0.4098, 0.8914, 0.2247], ["Ta", 0.9678, 0.401, 0.1244], ["Lu", 0.1025, 0.9551, 0.6768], ["O", 0.8906, 0.1492, 0.8265], ["O", 0.8611, 0.4639, 0.2353], ["O", 0.463, 0.0514, 0.2783], ["O", 0.7753, 0.6833, 0.7863], ["O", 0.7403, 0.0384, 0.4503], ["O", 0.4986, 0.8124, 0.8017], ["O", 0.0225, 0.3433, 0.4509], ["Ta", 0.0755, 0.1701, 0.4794], ["Lu", 0.4913, 0.4531, 0.9699], ["O", 0.6423, 0.3605, 0.1037], ["Ta", 0.1305, 0.92, 0.076], ["O", 0.2431, 0.8226, 0.7517], ["O", 0.5718, 0.6686, 0.4928], ["Ta", 0.5996, 0.3605, 0.719], ["Ta", 0.2081, 0.2839, 0.2121], ["O", 0.1447, 0.1167, 0.8016], ["O", 0.211, 0.1764, 0.3416], ["O", 0.3571, 0.3112, 0.8958], ["O", 0.7956, 0.7084, 0.5485], ["Ta", 0.8161, 0.0508, 0.3073], ["O", 0.5274, 0.8025, 0.322], ["O", 0.6545, 0.8926, 0.6334], ["O", 0.9706, 0.0942, 0.3496], ["Ta", 0.6679, 0.5149, 0.1954], ["Lu", 0.1458, 0.5532, 0.942], ["Ta", 0.0315, 0.1869, 0.9025], ["O", 0.9737, 0.1215, 0.5999], ["O", 0.6654, 0.4777, 0.6014], ["Ta", 0.8541, 0.6629, 0.9391], ["O", 0.4642, 0.2535, 0.4086], ["Lu", 0.1563, 0.8318, 0.3634], ["Ta", 0.4113, 0.7122, 0.4323], ["O", 0.4627, 0.0431, 0.6085], ["Lu", 0.7973, 0.0602, 0.6704], ["O", 0.0794, 0.7449, 0.6147], ["Lu", 0.9016, 0.7082, 0.2087], ["Lu", 0.7099, 0.1854, 0.9847], ["O", 0.4442, 0.3494, 0.6542], ["O", 0.0186, 0.6433, 0.3557], ["Ta", 0.0975, 0.5123, 0.4506], ["Lu", 0.6032, 0.681, 0.6873], ["O", 0.3369, 0.5896, 0.0017], ["Lu", 0.36, 0.0964, 0.463], ["Lu", 0.792, 0.5236, 0.4566], ["Lu", 0.2488, 0.339, 0.727], ["O", 0.6879, 0.2291, 0.6537], ["O", 0.6452, 0.4156, 0.3415], ["O", 0.88, 0.8099, 0.0143], ["O", 0.3721, 0.34, 0.1803], ["Lu", 0.3492, 0.7894, 0.9244], ["O", 0.2415, 0.9511, 0.2099], ["O", 0.3449, 0.8864, 0.4273], ["Ta", 0.9198, 0.7009, 0.6697], ["O", 0.6659, 0.0505, 0.8305], ["O", 0.1473, 0.4458, 0.1096], ["O", 0.2725, 0.9756, 0.9847], ["O", 0.2273, 0.6693, 0.4698], ["Lu", 0.5411, 0.2329, 0.2369], ["O", 0.0964, 0.3558, 0.8676], ["O", 0.9884, 0.634, 0.8227], ["O", 0.518, 0.5652, 0.1512], ["O", 0.1886, 0.4834, 0.5931], ["O", 0.4578, 0.8519, 0.0755], ["O", 0.9518, 0.5431, 0.5681], ["O", 0.1549, 0.7652, 0.9953], ["O", 0.5558, 0.5302, 0.8094], ["O", 0.9718, 0.5735, 0.0454], ["O", 0.7401, 0.6475, 0.3098], ["O", 0.3101, 0.7316, 0.2646], ["O", 0.0254, 0.0428, 0.0122], ["O", 0.9195, 0.8838, 0.6961]]}, "run_times": ["r²SCAN and HSE06 on the channel's crystal in our DFT code (8 atoms): 44 s on 16 vCPUs (Intel Xeon).", "melt, quench and vibrations of the glass with PET-MAD, 6 runs (96 atoms): 1,146 to 2,656 s each on 4 vCPUs (AMD EPYC, Intel Xeon).", "r²SCAN relaxation of the glass in our DFT code, 6 runs (96 atoms): 163 to 670 s each on 16 vCPUs (AMD EPYC, Intel Xeon).", "levels of the glass in our DFT code, once with HSE06 and twice with dielectric-dependent PBE0, 6 runs (96 atoms): 315 to 1,113 s each on 16 vCPUs (AMD EPYC, Intel Xeon).", "melt and quench of the insulator on the channel with PET-MAD, 10 runs (224 atoms): 514 to 1,207 s each on 16 vCPUs (AMD EPYC, Intel Xeon).", "r²SCAN relaxation of the stack in our DFT code, 10 runs (224 atoms): 328 to 553 s each on 16 vCPUs (AMD EPYC, Intel Xeon)."]}